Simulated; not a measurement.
{"formula": "Tl2USe2S2", "space_group": "Immm", "property": "spin–orbit splittings at the band edges", "method": {"name": "r²SCAN with spin–orbit coupling", "program": "dft", "known_error": "In our tests on 11 semiconductors with no atom heavier than tellurium, r²SCAN's split-off energies were typically 5% under the measured ones (in Carrier and Wei, arXiv:cond-mat/0403409), while its gaps are usually too narrow, and its spin splittings have had only one test against measurement (Sakano et al., arXiv:1205.3005)."}, "notes": ["The bands, and so the gap, were made self-consistent with spin–orbit coupling, with no atom moved.", "The crystal has an inversion, which with time reversal keeps every level twofold, so no band's spins are split.", "Coordinates of k are in the reciprocal axes of the conventional cell.", "The remaining notes are on the crystal's structure and ground state.", "The ground state's two gaps alone don't show whether spin–orbit coupling has inverted the bands.", "With spin–orbit coupling a gap in r²SCAN+rVV10 is usually too narrow, unless the bands are inverted, so it needn't be nearer the real one than the gap without."], "caution": "Some of these results are doubtful; see the notes after them.", "values": {"r²SCAN_gap_without_the_coupling_eV": 0.28, "r²SCAN_gap_with_the_coupling_eV": 0.06, "valence_top_at": "near k = (0.23, 0, 0.02)", "conduction_bottom_at": "zone-boundary point k = (0.5, 0, 0.5)", "valence_spin_splitting_meV": 0, "valence_spin_splitting_coefficient_α_eV_Å": 0, "conduction_spin_splitting_meV": 0, "conduction_spin_splitting_coefficient_α_eV_Å": 0}, "structure": {"cell": {"a": 4.064, "b": 6.683, "c": 14.257}, "sites": [["Tl", "4i", 0, 0, 0.3442], ["U", "2b", 0, 0.5, 0.5], ["Se", "4j", 0.5, 0, 0.1842], ["S", "4g", 0, 0.2419, 0]], "relaxed_in": "r²SCAN+rVV10", "starting_structure": "a calculated one from the Alexandria database"}, "ground_state": {"method": "r²SCAN+rVV10", "program": "dft", "energy_above_hull_meV_per_atom": 129, "magnetic_order": "none"}, "notes_on_the_results": {"notes": ["In so narrow a gap the coupling may have inverted the bands, which this calculation doesn't check.", "Without the coupling, neither edge is a threefold level that lies clear of the other bands, so no split-off energy is given.", "The remaining notes are on the crystal's structure and ground state.", "In r²SCAN+rVV10, a gap as narrow as this crystal's is often half the real one, or less."]}, "run_times": {"this_property": ["r²SCAN single point, 2 runs (7 atoms): 12 s (48 k-points) and 15 s (192 k-points) on 4 vCPUs (Intel Xeon).", "r²SCAN single point with band energies, 4 runs (7 atoms, 135 k-points): from 15 s (bands at 37 k-points) to 34 s (bands at 138 k-points) on 4 vCPUs (Intel Xeon), summing to 85 s.", "r²SCAN+SOC single point with band energies (7 atoms, 80 k-points, with a search for the band edges over many further k-points): 15 s on 16 vCPUs (Intel Xeon).", "Together these used 11 vCPU-minutes."]}}